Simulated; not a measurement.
{"property": "capture of carriers at a defect's level", "host": "4H-SiC", "formula": "SiC", "space_group": "P6_3mc", "defect": "O on a site of C", "symbol": "O_C", "level": "(+1/0)", "lies_on": "the quasi-cubic site of C", "series": ["Capture at the levels of O_C in 4H-SiC", "Capture at the (+1/0) level of O_C in 4H-SiC, alone and with a neighbouring defect", "Capture at the (+1/0) level of defects on a site of C in 4H-SiC", "Capture at the (+1/0) level of O on a group-IV site, in several hosts"], "method": "Every value is calculated by DFT, and not measured, in our plane-wave PAW DFT code. Each is under its method's name: the screened hybrid HSE06; DD-r²SCAN, which is r²SCAN with a share of 1/ε∞ = 0.151 of unscreened exact exchange; the middle-range hybrid HISS; or plain r²SCAN, whose gap is too narrow. The cell has 160 sites, on r²SCAN's lattice, with a shifted 2×2×2 k-mesh and smooth cutoffs centred on 510 eV (HSE06 and HISS) and 540 eV (DD-r²SCAN and r²SCAN). Each charge's start came from a search of many sites, shapes and spins in r²SCAN and HSE06, on an earlier build. HSE06 relaxed those starts. To find two states that a downhill path joins, one charge's structure is then given the other charge and relaxed. Each method relaxed both states at those spins, and followed each along the line through the minima, with closed shells kept unpolarised. Lower electronic states were searched for at both minima's structures, and not at the other points. The points take a looser SCF tolerance than the default, which moved a test's energy by under 0.2 meV. Where the carrier leaves its orbital on the defect, the difference of the two curves is extended as a straight line. Levels have Kumagai and Oba's correction (Phys. Rev. B 89, 195205), and count from that method's own band edges. The ions beyond the cell are added, as a second vibration that a point charge displaces, to the relaxation energies, Huang–Rhys factors, light, barriers and cross-sections. Cross-sections follow Alkauskas, Yan and Van de Walle (Phys. Rev. B 90, 075202), on each method's anharmonic curves. All take HSE06's electron–phonon coupling with the bands within 26 meV of the edge, uncorrected for the cell's charge, and a point charge's Sommerfeld factor at HSE06's harmonic mean mass. That analysis is by our own code. There is no spin–orbit coupling, dispersion term, vibrational entropy or narrowing of the gap by vibrations.", "lab_check": {"result": "This kind missed most of the marks that were set before it was compared with measurements. Only its levels passed. The figures are HSE06's, mostly for Si, Ge and GaN, and no gate oxide or silicon nitride was checked.", "levels": "Passed in HSE06 and DD-r²SCAN, and missed in the other two. 55 of 57 were found, and missed by 0.13 eV on average (10% of the gap), and by up to 0.67. DD-r²SCAN's missed by 0.13, HISS's by 0.18 and r²SCAN's by 0.28. Differences within a host missed by 0.14 eV, which is 90% of their mean size, though those over 0.2 eV had the right sign in 93% of pairs. The only three in oxides (Ga₂O₃ and ZnO) were all about 0.4 eV too shallow (34 to 71% of their depth). HSE06's gaps of GaN and AlN are 8% too narrow, and the other hybrids' 5 to 16% too wide. Oxides' gaps may be further off.", "relaxation_energies": "Missed. 20 were too large by 0.17 eV on average (53% of the measured mean), as an offset and not a factor, and the other hybrids' were larger still. In GaN about 0.07 eV of that comes from how the measured ones are defined. Changes within a host were good to 28%, and those over 0.1 eV had the right sign in 96% of pairs. Ten phonon energies were 37% too low, largely as they leave out the ions beyond the cell.", "light": "Missed. All 16 energies were too low, by 0.45 eV on average (17%; DD-r²SCAN's missed by 12% and HISS's by 11%) and by up to 1.3 in ZnO, though changes over 0.2 eV within a host all had the right sign. Ten widths in GaN were within 11% on average, but their order was unreliable.", "cross_sections": "Missed badly. 30 of 44 got a value. The 16 that release under three times their relaxation energy were off by a median factor of 10, and by up to 10⁵. The other 14 were off by a median factor of about 6,000, and by up to 10¹⁰ or more, nearly all too low, as were all 7 at attractive centres.", "barriers": "Missed. The cross-sections' own had a value for only 11, which missed by 0.02 eV on average, or as much as their size. Of the 16 classical barriers on the curves, 8 were under 0.1 eV, and the rest were 0.12 to 2.3 eV. So a high barrier or a small cross-section here doesn't show that the real capture is slow."}, "known_error": "A random sample, of 69 levels of 25 defects, was repeated in HSE06 in a cell about twice as large, at one k-point. In gaps over 2 eV the levels moved by 0.3% of the gap on average, the relaxation energies by 1.5% of their mean and the barriers by 5% of theirs. In narrower gaps those were 1.3%, 7% and 27%, the last mostly in a few cases. Cross-sections typically moved under twofold, but at worst by over 10⁵ (in Ge). By the later, fuller set of those repeats, about one in nine distances between the minima, and one in seven Huang–Rhys factors, moved by 10% or more. Searching 26 crossings in all coordinates changed their barriers by about 20% of their mean, and lowered 5 by over 0.1 eV. In a small cell, VASP's HSE06 repeated 172 sums of the two relaxation energies to 0.3% of their mean in the wider gaps, and to 0.5% in the narrower. In one more it ended in another electronic state, and was 55% higher. A barrier that rests on an extended curve is rough. Searching 61 defects again, with three times the random moves, found a lower state at 7 of their 183 stable charges (4%).", "definitions": "Q is the mass-weighted distance along the straight line from the higher charge's minimum (x = 0) to the lower's (x = 1). A charge's relaxation energy is its energy at the other's structure above its own minimum. Its phonon energy is from the cell's curvature along Q about that minimum, and its Huang–Rhys factor counts the phonons in its relaxation. A barrier on the curves is the least classical energy at which the two states meet, with the carrier at its band's edge. Tunnelling or a crossing off the line can make a real activation energy far lower, and a repulsive centre's field adds to it. Marcus's is (released − λ)²/4λ, for the mean relaxation energy λ, where the two are within twofold. A capture is inverted if it releases more than the final charge's relaxation energy. Light's energies are vertical ones, between the level and that band's edge. They're given where they lie in the gap and both charges keep the carrier on the defect, and don't show that it glows. A width is at half height, for a Gaussian. It takes one vibration along the line for all those in the cell, and so is narrower than they would give wherever soft and stiff ones both take part. A cross-section is for direct capture by many phonons alone, into one final structure, and is the coefficient over √(3kT/m), with the density-of-states mass. It leaves out capture through excited or hydrogen-like states, other vibrations, Auger capture and light, so a real one can be far larger. The carrier is taken to be in its band, though many oxides trap holes by themselves. A host's atom between the sites, with an empty site beside it, has sometimes just swung aside by about 1 Å, with its bonds whole. A small v is a vacancy.", "notes_with_values_in_HSE06_unless_they_name_another_method": ["Some of these results are doubtful; see the notes after them."], "band_gap_eV": {"HSE06": 3.14, "DD-r²SCAN": 3.5, "HISS": 3.68, "r²SCAN": 2.61}, "level_above_valence_band_eV": {"HSE06": 2.3, "DD-r²SCAN": 2.48, "HISS": 2.68, "r²SCAN": 1.95}, "distance_between_the_minima_u½Å": {"HSE06": 4.06, "DD-r²SCAN": 4.08, "HISS": 4.2, "r²SCAN": 3.99}, "longest_move_of_an_atom_Å": {"HSE06": 0.57, "DD-r²SCAN": 0.58, "HISS": 0.6, "r²SCAN": 0.57}, "part_of_each_relaxation_energy_from_ions_beyond_the_cell_eV": 0.09, "states": [{"charge": 1, "net_spin_μB": 1, "structure_in_HSE06": "One O lies 0.37 Å from a 4-fold site of C, with 3 Si at 1.85 to 1.86 Å.", "relaxation_energy_eV": {"HSE06": 1.48, "DD-r²SCAN": 1.5, "HISS": 1.66, "r²SCAN": 1.38}, "phonon_energy_meV": {"HSE06": 36, "DD-r²SCAN": 37, "HISS": 39, "r²SCAN": 36}, "Huang_Rhys_factor": {"HSE06": 39.0, "DD-r²SCAN": 38.0, "HISS": 42.0, "r²SCAN": 36.0}}, {"charge": 0, "net_spin_μB": 0, "structure_in_HSE06": "One O lies 0.72 Å from a 4-fold site of C, with 2 Si at 1.67 to 1.68 Å.", "relaxation_energy_eV": {"HSE06": 0.45, "DD-r²SCAN": 0.52, "HISS": 0.6, "r²SCAN": 0.38}, "phonon_energy_meV": {"HSE06": 34, "DD-r²SCAN": 34, "HISS": 36, "r²SCAN": 33}, "Huang_Rhys_factor": {"HSE06": 11.0, "DD-r²SCAN": 13.0, "HISS": 15.0, "r²SCAN": 9.5}}], "electron_capture": {"reaction": "O_C(+1) + e⁻ → O_C(0)", "centre": "attractive", "energy_released_eV": {"HSE06": 0.84, "DD-r²SCAN": 1.02, "HISS": 1.01, "r²SCAN": 0.65}, "barrier_on_the_curves_eV": {"HSE06": "not found, as the level stops moving", "DD-r²SCAN": "not found, as the level stops moving", "HISS": "not found, as the level stops moving", "r²SCAN": "not found, as the level stops moving"}, "emitted_light_eV": {"HSE06": 0.39, "DD-r²SCAN": 0.5, "HISS": 0.41, "r²SCAN": 0.28}, "absorbed_light_that_frees_the_carrier_eV": {"HSE06": 2.31, "DD-r²SCAN": 2.52, "HISS": 2.67, "r²SCAN": 2.04}, "no_cross_section": "The curves give none."}, "hole_capture": {"reaction": "O_C(0) + h⁺ → O_C(+1)", "centre": "neutral", "energy_released_eV": {"HSE06": 2.3, "DD-r²SCAN": 2.48, "HISS": 2.68, "r²SCAN": 1.95}, "barrier_rests_on_an_extended_curve_in": "r²SCAN", "barrier_on_the_curves_eV": {"r²SCAN": 0.08}, "emitted_light_eV": {"HSE06": 0.83, "DD-r²SCAN": 0.99, "HISS": 1.01, "r²SCAN": 0.57}, "its_width_at_0_K_eV": {"HSE06": 0.52, "DD-r²SCAN": 0.52, "HISS": 0.54}, "absorbed_light_that_frees_the_carrier_eV": {"HSE06": 2.75, "DD-r²SCAN": 3.0, "HISS": 3.27, "r²SCAN": 2.33}, "direct_multiphonon_cross_section_at_300_K_cm²": {"HSE06": 7.2e-17, "DD-r²SCAN": 1.4e-17, "HISS": 1.4e-17, "r²SCAN": 6.4e-16}, "its_range_among_the_hybrids_in_decades": 0.7, "in_HSE06": {"coupling_eV_per_u½Å": 0.011, "coupling_taken_at": "O_C(+1)", "Sommerfeld_factor_at_300_K": 1.0, "coefficient_at_300_K_cm³_per_s": 6.6e-10, "cross_section_cm²": {"150 K": 3.9e-17, "450 K": 1.3e-16}, "its_activation_energy_near_300_K_eV": 0.04}}, "agreement_between_methods": {"the_level_lies": {"in the gap's upper half": "HSE06, DD-r²SCAN, HISS and r²SCAN"}, "the_electron's_capture_is": {"inverted": "HSE06, DD-r²SCAN, HISS and r²SCAN"}, "the_hole's_capture_is": {"inverted": "HSE06, DD-r²SCAN, HISS and r²SCAN"}, "range_of_λ_among_the_hybrids_as_percent_of_its_mean": 16}, "atoms_in_HSE06": {"orbital_that_takes_the_carrier": "By Löwdin's projections at x = 0.4 and one k-point, which can make like atoms differ, it has 33% on Si4 (mostly p), 14% on Si2 (mostly p) and 10% on O1 (mostly s), and 10% on the half of the atoms that is furthest from the defect.", "bonds_and_near_distances_that_change_most_Å_from_+1_to_0": ["Si2–O1 1.855 → 2.378", "Si3–O1 1.862 → 1.675", "Si1–O1 1.854 → 1.673", "Si2–C1 1.847 → 1.994", "Si4–C3 1.847 → 1.990", "C2–Si5 1.917 → 1.862"], "columns": "atom | place at x = 0, in Å from the defect's middle | move to x = 1, in Å | moments at x = 0 and 1, in μB | Bader charges likewise", "nearest_atoms": ["O1 | 0.00 0.00 0.00 | -0.21 0.45 -0.29 | 0.09 0.00 | -1.73 -1.72", "Si1 | -1.32 1.06 0.75 | -0.06 0.07 -0.07 | 0.03 0.00 | 2.90 2.97", "Si2 | 0.26 -1.67 0.76 | 0.23 0.16 0.10 | 0.03 0.00 | 2.90 2.17", "Si3 | 0.26 0.15 -1.84 | -0.07 0.09 -0.07 | 0.03 0.00 | 2.91 2.98", "Si4 | 2.07 1.20 0.85 | -0.20 -0.35 0.01 | 0.33 0.00 | 2.40 2.14", "C1 | -1.26 -2.51 0.12 | 0.11 0.12 0.03 | 0.00 0.00 | -2.87 -2.78", "C2 | 1.82 -2.46 0.12 | 0.07 -0.06 0.01 | 0.01 0.00 | -2.86 -2.88", "C3 | 1.86 2.88 0.12 | -0.06 -0.18 0.02 | 0.03 0.00 | -2.90 -2.78", "Si5 | 1.83 -4.27 0.76 | 0.02 0.00 0.00 | 0.00 0.00 | 2.84 2.87"]}, "curves_in_HSE06": {"columns": "x | Q in u½Å | the cell's energy in eV above its own minimum, of O_C(+1) | of O_C(0). Brackets mark a point that the curve leaves out, as one charge's electrons are changing their state there or before it, and a dash one that wasn't obtained.", "points": ["-0.78 | -3.18 | 2.621 | 2.899", "-0.60 | -2.44 | 1.422 | 1.744", "-0.42 | -1.69 | 0.622 | 0.979", "-0.28 | -1.12 | 0.252 | 0.626", "0.00 | 0.00 | 0.000 | 0.356", "0.20 | 0.81 | 0.084 | 0.350", "0.40 | 1.62 | 0.261 | 0.331", "0.60 | 2.44 | 0.496 | 0.224", "0.80 | 3.25 | 0.851 | 0.076", "1.00 | 4.06 | 1.386 | 0.000", "1.29 | 5.24 | 2.504 | 0.240", "1.45 | 5.88 | (3.144) | 0.621", "1.65 | 6.70 | – | 1.422", "1.85 | 7.51 | – | 2.629"]}, "host_crystal": {"primitive_cell_Å": ["3.0779 0.0000 0.0000", "-1.5390 2.6655 0.0000", "0.0000 0.0000 10.0772"], "supercell_matrix": [[0, 4, 0], [2, -1, -1], [-5, -2, 0]], "nearest_image_Å": 12.3, "means_over_directions_in_r²SCAN": {"optical_permittivity": 6.64, "static_permittivity": 10.0, "mean_longitudinal_optical_phonon_meV": 121}, "masses_of_one_band_and_valley_in_HSE06": {"electron": {"density_of_states": 0.35, "harmonic_mean": 0.34}, "hole": {"density_of_states": 1.6, "harmonic_mean": 0.68}}}, "notes_on_the_results": {"notes_with_values_in_HSE06_unless_they_name_another_method": ["This O_C(+1) lies 0.03 eV above the lowest that was found at that charge, which lies on the hexagonal site of C. The level between the two charges' lowest states, which needs a change of site, is at 2.34 eV from the valence band's edge.", "In HSE06, DD-r²SCAN, HISS and r²SCAN the level stops moving along the line before it reaches the conduction band. An excited state, which an extended curve may follow, or other motions could still take it there, so this doesn't show that electrons are captured slowly."]}, "run_times": ["HSE06 relaxation and search for lower electronic states in our DFT code, 3 runs (160 atoms): 23 to 30 s each on one H200.", "HSE06 in our DFT code: both charges' relaxations, the points of both curves, and the searches for lower electronic states (160 atoms): 174 s on one H200.", "HSE06 relaxation of the perfect supercell, and band edges in the primitive cell, in our DFT code (160 atoms): 17 s on one H200.", "HSE06 electron–phonon couplings with the band edges in our DFT code (160 atoms): 132 s on one H200.", "DD-r²SCAN in our DFT code: both charges' relaxations, the points of both curves, and the searches for lower electronic states (160 atoms): 252 s on one H200.", "DD-r²SCAN relaxation of the perfect supercell, and band edges in the primitive cell, in our DFT code (160 atoms): 22 s on one H200.", "HISS in our DFT code: both charges' relaxations, the points of both curves, and the searches for lower electronic states (160 atoms): 229 s on one H200.", "HISS relaxation of the perfect supercell, and band edges in the primitive cell, in our DFT code (160 atoms): 24 s on one H200.", "r²SCAN in our DFT code: both charges' relaxations, the points of both curves, and the searches for lower electronic states (160 atoms): 834 s on 32 vCPUs (AMD EPYC).", "r²SCAN relaxation of the perfect supercell, and band edges in the primitive cell, in our DFT code (160 atoms): 27 s on 32 vCPUs (AMD EPYC)."]}